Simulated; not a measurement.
{"formula": "EuSn", "space_group": "Cmcm", "property": "relaxed structure and formation energy", "method": {"name": "r²SCAN", "program": "dft", "known_error": "On alloys and other crystals with few anions or none in our tests, it missed measured formation enthalpies by 0.05 eV per atom and volumes by 1.5% on average. Its competing phases and elements may have used any of our builds. Put on one zero, their energies agreed within 0.13 meV per atom in nine of ten, but about one magnetic run in fifty ended in another state."}, "notes": ["A learned potential took the relaxation's first steps, and DFT finished it. No distortion of lower symmetry was looked for, except any that an order of spins or orbitals brings, so the crystal may be unstable against one.", "The hull is built from a list of measured and predicted phases of these elements, in the same method. Most of those were relaxed by a learned potential and then loosely by DFT, which in a few left the potential's cell as it was.", "The states at the Fermi level are averaged over about 0.1 eV.", "So a metal's formation energy can be about 0.1 eV too high for each Sn atom, as our fit to measured intermetallics also finds, with a wide scatter. That changes its energy above the hull only where elemental Sn is a competing phase.", "r²SCAN can choose the wrong magnetic order in a metal."], "structure": {"cell": {"a": 4.908, "b": 11.827, "c": 4.443}, "sites": [["Eu", "4c", 0, 0.1352, 0.25], ["Sn", "4c", 0, 0.4185, 0.25]], "relaxed_in": "r²SCAN", "before_relaxation": {"source": "a calculated one from the Materials Project", "space_group": "Cmcm", "cell": {"a": 4.931, "b": 11.842, "c": 4.456}, "sites": [["Eu", "4c", 0, 0.1352, 0.25], ["Sn", "4c", 0, 0.4191, 0.25]]}}, "values": {"formation_energy_eV_per_atom": -0.806, "energy_above_hull_meV_per_atom": 0, "cohesive_energy_eV_per_atom": 3.53, "band_gap_eV": 0.0, "states_at_fermi_level_per_eV_per_atom": 0.68, "unenhanced_sommerfeld_coefficient_mJ_per_K2_per_mol_of_atoms": 1.6, "density_g_per_cm3": 6.97, "volume_Å3_per_atom": 32.23, "magnetic_order": "ferromagnetic", "kind_of_order_is_decided_in_this_method": true, "net_moment_μB_per_formula_unit": 7.16, "formation_energy_with_spin_orbit_eV_per_atom": -0.813, "band_gap_with_spin_orbit_eV": 0.0, "states_at_fermi_level_with_spin_orbit_per_eV_per_atom": null, "dimensions_of_bonding": 3, "is_polar": false, "nearest_neighbours_Å": {"Sn–Sn": 2.94, "Eu–Sn": 3.35}, "neighbours": {"Eu": "7 Sn (1 at 3.35, 4 at 3.37 and 2 at 3.55 Å) and 2 Eu at 3.89 Å", "Sn": "2 Sn at 2.94 Å (98° apart) and 7 Eu (1 at 3.35, 4 at 3.37 and 2 at 3.55 Å)"}, "lowest_mixture_of_other_formulas": [{"formula": "Eu5Sn4", "space_group": "Pnma", "share_of_atoms": 0.692, "formation_energy_eV_per_atom": -0.776, "structure_is_by_analogy": true}, {"formula": "Eu3Sn5", "space_group": "Cmcm", "share_of_atoms": 0.308, "formation_energy_eV_per_atom": -0.672, "structure_is_from": "the Materials Project"}], "energy_above_that_mixture_meV_per_atom": -62}, "notes_on_the_results": {"notes": ["The values with spin–orbit coupling rest on a further run, with no atom moved and the spins started along c. All the others leave it out. The states vary steeply with energy near the Fermi level, so their average can be far from the density at that level itself.", "The formation energy is relative to distorted bcc Eu (antiferromagnetic in r²SCAN) and grey Sn.", "Learned potentials relaxed some other structures of this formula and put them higher, and DFT didn't calculate them. The nearest is in space group P4/mmm, and is estimated to lie about 110 meV per atom higher.", "The relaxed crystal is itself among the listed phases, one from the Materials Project, and the Materials Project or the COD lists a sample in its space group."]}, "run_times": {"relaxation_and_ground_state": ["r²SCAN single point, 8 runs (spin-polarised): from 10 s (4 atoms, 80 k-points) to 23 s (8 atoms, 210 k-points, light settings) on 4 vCPUs (AMD EPYC), summing to 2.4 min.", "r²SCAN single point, 7 runs (spin-polarised): from 9 s (8 atoms, 240 k-points, light settings) to 20 s (8 atoms, 800 k-points) on 16 vCPUs (AMD EPYC), summing to 91 s.", "r²SCAN relaxation, 2 runs (4 atoms, spin-polarised): 14 s (336 k-points, 6 steps) and 32 s (1,600 k-points, 4 steps) on 16 vCPUs (AMD EPYC).", "r²SCAN single point with band energies (4 atoms, 1,600 k-points, bands at 268 k-points, spin-polarised): 21 s on 16 vCPUs (AMD EPYC).", "r²SCAN single point with density of states (4 atoms, 1,404 k-points, spin-polarised): 23 s on 16 vCPUs (AMD EPYC).", "r²SCAN+SOC single point with density of states (4 atoms, 1,404 k-points): 4.3 min on 16 vCPUs (AMD EPYC).", "Together these used 2.1 vCPU-hours."]}}